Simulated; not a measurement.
{"film": "amorphous In–Ga oxide (In:Ga = 3:1)", "defect": "two H in an oxygen vacancy", "method": "Plane-wave PAW DFT in VASP 6.6.1, with the potentials In_d, Ga_d_GW, Zn, O and H, at 450 eV, in a periodic amorphous cell of about 72 metal atoms, made self-consistent at the one k-point (¼, ¼, ¼). Each run begins with a rough one in PBEsol, which in a charged cell gives a BRMIX warning, as it starts from neutral atoms. Every run is a single point at a structure that r²SCAN relaxed in our DFT code, in a cell that a learned potential had quenched. A defect's structure is a minimum from a search about one site. It needn't be the lowest there, nor its charge the stable one. The cell has one defect for about 100 O, and a uniform background cancels any charge. Its O are matched to the perfect film's by the least movement, which also names any vacant site, and a distance from the defect is from the nearest of that site and its H. r²SCAN and LAK are meta-GGAs, and HSE06 is a screened hybrid. A quadrupole coupling, as NMR sees it, is C_Q = eQV_zz/h, where V_zz is the largest principal value in size of the electric field gradient at the nucleus, with the atoms at rest and no spin. η is that tensor's asymmetry, from 0 to 1, and near 1 the sign of C_Q means little. Q is 2.85783 for ²H, −25.58 for ¹⁷O, 772 for ¹¹⁵In, 107 for ⁷¹Ga and 122 for ⁶⁷Zn, in mb (Pyykkö, Mol. Phys. 116, 1328, 2018), the last good to 8%. The cores are frozen, so their polarisation is left out. The atoms described are any H, any hydroxyl's O, the nearest metal to any H on metal and, where electrons are trapped, the nearby metal or pair of metals whose spheres gain most s electrons in r²SCAN. Beside an H, those must also match the metals that hold the electrons in our DFT code. If that leaves no O or no metal, the most changed one is added, which is that within 4 Å whose 1s level the defect moves most, up or down. In, Ga and Zn count as bonded to O within 2.65, 2.35 and 2.5 Å, and to H within 2.45, 2.2 and 2.25, and H to O within 1.3.", "film's_making": "The film is modelled by 8 cubic, periodic and stoichiometric cells of 180 atoms, with no surface and no hydrogen of their own. A learned potential cooled each from a melt, at 10 K/ps from 1,900 to 700 K, at no pressure. r²SCAN relaxed the cells to zero pressure, though a cube keeps a shear stress of about 1 GPa, and aged them: it put a vacancy (neutral, and +2) or a proton at each O, or a hydride beside each metal atom, relaxed, undid that and relaxed again, and kept any form that was over 0.04 eV lower with no O–O or metal–metal bond. A wider search can still find lower ones. A sputtered or ALD film isn't made so, and its structure may differ.", "known_errors": "Against PySCF's r²SCAN with all electrons in 11 small molecules, the gradients at In, Ga and Zn were on average 10 to 12% too small with the usual potentials, and 2 to 4% with semicore ones, which free the next s and p shells. With either they were about 4% too small at O, and 3% too large at H. In four cells of amorphous InGaZnO₄, semicore potentials raised In's by 10%, Ga's by 9% and Zn's by 4%. No value here is corrected for that. In five defects' cells with the usual potentials, a cutoff of 600 eV or four k-points moved an element's in r²SCAN by under 1% on average. No larger cell was tried, and no second code has repeated a film.", "lab_check": "Against seven measured couplings of Zn, Ga and O in crystalline oxides and hydroxides, r²SCAN's median miss was 20%, which misses our bar of 15%, LAK's 20% and HSE06's 18%. r²SCAN's were 20 to 26% too small at three Ga, 43% at the one Zn, and up to 17% too large at three O. With semicore potentials, which we tried afterwards, its median miss was 18%. We found none at In or H, or in a film.", "series": "Quadrupole couplings: pairs of H in oxygen vacancies in amorphous In–Ga oxide (In:Ga = 3:1)", "cell": {"name": "cell 6, site 172", "atoms_with_no_defect": "In54 Ga18 O108", "side_Å": 13.28, "film's_density_g/cm³": 6.51}, "charge": "0", "hydrogen_is": "two H on metals", "metals_about_the_vacant_site_in_the_perfect_film": "In3Ga", "atoms_within_4_Å_of_the_defect_or_described_below,_by_their_numbers_in_this_cell,_xyz_in_Å": "the vacant site: 0.37 0.13 -0.13; H 179: 0.00 0.00 0.00; H 180: 1.97 -0.76 -0.60; In 13: 3.44 -0.93 0.49; In 11: 0.50 -1.33 -1.59; In 26: -1.24 -0.73 1.19; Ga 63: -0.61 1.71 -1.24; O 113: 1.98 -0.72 -3.01; O 73: -2.15 1.16 -0.12; In 17: 1.29 1.49 1.68; O 90: 1.98 -0.45 1.91; O 118: -0.54 0.35 -2.51; O 111: 2.93 -3.00 0.44; O 99: -0.56 -2.61 -0.03; O 87: -0.61 1.01 2.40; O 91: -0.09 2.77 0.28; O 103: 4.49 0.20 -1.10; O 105: 2.57 2.26 0.35; O 153: 1.28 -3.40 -2.14; O 164: 0.98 2.51 -2.18; In 24: 1.14 -3.90 0.05; In 48: 3.99 0.17 -3.16; O 82: -0.50 -1.88 2.82; O 93: -3.19 -1.38 -0.41; In 42: -1.84 2.68 1.47; In 21: 2.61 -2.68 -3.65; Ga 69: -3.51 0.31 -1.05; O 144: -1.17 -2.20 -2.73; O 146: 5.42 -1.97 0.38; In 22: 0.99 1.01 -3.95; In 41: 4.30 2.38 -0.66; O 163: -3.07 -0.82 2.31; O 174: 4.91 0.04 1.95", "nuclei": [{"nucleus": "²H of atom 179", "is": "an H on metal", "neighbours_(and_how_many_O_each_metal_has)": "In at 1.87 Å (6 O), In at 2.14 Å (5 O); nearest O at 2.44 and 2.59 Å; H at 2.20 Å", "C_Q_MHz": {"r²SCAN": 0.032, "LAK": 0.033, "HSE06": 0.033}, "η": {"r²SCAN": 0.64, "LAK": 0.66, "HSE06": 0.64}}, {"nucleus": "²H of atom 180", "is": "an H on metal", "neighbours_(and_how_many_O_each_metal_has)": "In at 1.84 Å (5 O), In at 1.86 Å (5 O); nearest O at 2.40 and 2.53 Å; H at 2.20 Å", "C_Q_MHz": {"r²SCAN": 0.082, "LAK": 0.085, "HSE06": 0.085}, "η": {"r²SCAN": 0.06, "LAK": 0.06, "HSE06": 0.07}}, {"nucleus": "¹⁷O of atom 118", "is": "the most changed O within 4 Å", "neighbours_(and_how_many_O_each_metal_has)": "Ga at 1.87 Å (5 O), In at 2.17 Å (5 O), In at 2.21 Å (6 O), In at 2.30 Å (5 O)", "from_the_defect_Å": 2.55, "in_the_perfect_film": "Ga at 1.92 Å (6 O), In at 2.13 Å (6 O), In at 2.20 Å (6 O), In at 2.23 Å (5 O)", "moved_from_there_Å": 0.15, "in_the_perfect_film_in_r²SCAN": {"C_Q_MHz": 1.61, "η": 0.9}, "C_Q_MHz": {"r²SCAN": -2.27, "LAK": -2.18, "HSE06": -2.33}, "η": {"r²SCAN": 0.68, "LAK": 0.66, "HSE06": 0.67}}, {"nucleus": "¹¹⁵In of atom 26", "is": "the nearest metal to an H on metal", "neighbours": "O at 2.12, 2.15, 2.21, 2.34, 2.48 and 2.61 Å; H at 1.87 Å; nearest metal In at 3.28 Å", "from_the_defect_Å": 1.87, "in_the_perfect_film": "O at 2.12, 2.19, 2.19, 2.20, 2.32 and 2.36 Å; nearest metal In at 3.28 Å", "moved_from_there_Å": 0.05, "in_the_perfect_film_in_r²SCAN": {"C_Q_MHz": -152, "η": 0.69}, "C_Q_MHz": {"r²SCAN": -225, "LAK": -224, "HSE06": -236}, "η": {"r²SCAN": 0.39, "LAK": 0.4, "HSE06": 0.4}}, {"nucleus": "¹¹⁵In of atom 13", "is": "the nearest metal to an H on metal", "neighbours": "O at 2.09, 2.14, 2.21, 2.24 and 2.28 Å; H at 1.84 Å; nearest metal Ga at 3.09 Å", "from_the_defect_Å": 1.84, "in_the_perfect_film": "O at 2.02, 2.07, 2.11, 2.20 and 2.24 Å; nearest metal Ga at 3.06 Å", "moved_from_there_Å": 0.15, "in_the_perfect_film_in_r²SCAN": {"C_Q_MHz": 307, "η": 0.6}, "C_Q_MHz": {"r²SCAN": -139, "LAK": -138, "HSE06": -145}, "η": {"r²SCAN": 0.38, "LAK": 0.39, "HSE06": 0.36}}], "other_atoms_within_4_Å": {"columns": "the atom (and its neighbours), its distance from the defect in Å, C_Q in MHz in the perfect film in r²SCAN, the same here in r²SCAN, LAK and HSE06, and η here in r²SCAN", "rows": ["In 11 (5 O and 2 H, was 6 O) 1.86 145 -111 -112 111 0.96", "Ga 63 (5 O, was 6 O) 2.16 12.3 -16.5 -16.9 -17.1 0.79", "O 113 (In4) 2.40 2.76 3.72 3.52 3.91 0.16", "O 73 (In2Ga2) 2.44 -2.61 3.32 3.17 3.41 0.59", "In 17 (5 O, was 6 O) 2.45 -248 -236 -237 -246 0.65", "O 90 (In3) 2.53 6.67 5.99 5.58 6.25 0.31", "O 111 (In3) 2.65 4.60 4.82 4.37 5.13 0.68", "O 99 (In4) 2.67 2.62 2.62 2.53 2.72 0.69", "O 87 (In4) 2.67 -2.01 2.16 2.00 2.26 0.76", "O 91 (In3Ga) 2.71 -2.35 1.82 1.70 1.91 0.06", "O 103 (In4) 2.74 2.49 2.09 1.96 2.17 0.67", "O 105 (In3) 3.10 4.92 4.86 4.35 5.20 0.75", "O 153 (In4) 3.13 -1.27 -1.82 -1.65 -1.94 0.50", "O 164 (In2Ga2) 3.20 1.06 1.11 1.03 1.15 0.82", "In 24 (5 O, was 6 O) 3.32 -175 193 190 202 0.96", "In 48 (6 O) 3.39 127 117 117 124 0.71", "O 82 (In3) 3.43 4.28 4.03 3.66 4.29 0.42", "O 93 (In3Ga, was In2Ga) 3.50 -3.49 -3.62 -3.40 -3.77 0.76", "In 42 (6 O) 3.57 148 141 140 148 0.52", "In 21 (5 O) 3.66 283 261 259 274 0.60", "Ga 69 (4 O) 3.68 -14.4 -15.3 -15.3 -15.9 0.57", "O 144 (In4) 3.70 -1.95 -1.69 -1.71 -1.67 0.72", "O 146 (In3Ga) 3.78 1.93 1.74 1.69 1.77 0.55", "In 22 (6 O) 3.91 -254 -161 -161 -170 0.82", "In 41 (5 O) 3.91 241 227 225 239 0.12", "O 163 (In3Ga) 3.93 -3.37 -3.43 -3.29 -3.51 0.41", "O 174 (InGa2) 3.98 3.84 4.40 4.23 4.49 0.36"]}, "run_times": ["r²SCAN ground state, with core levels and field gradients, in VASP, 2 runs (180 to 181 atoms): 417 to 853 s each on 16 vCPUs (AMD EPYC).", "LAK ground state, with core levels and field gradients, in VASP (181 atoms): 803 s on 16 vCPUs (Intel Xeon).", "HSE06 ground state, with core levels and field gradients, in VASP (181 atoms): 2,510 s on 16 vCPUs (AMD EPYC)."]}